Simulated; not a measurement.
{"formula": "K9Eu3Si12O32F2", "space_group": "P-1", "property": "magnetic ordering temperature, exchange couplings and magnons", "method": {"name": "r²SCAN+U (U = 5.4 eV on Eu) linear response, with a classical Monte Carlo", "program": "The DFT code and UppASD 6.0.2", "known_error": "Our tests had too few crystals with such spins to give its error."}, "notes": ["These values belong to the calculated collinear order, which may well not be the real one, and another order would have others.", "The spins are turned slightly, with all the electrons free to relax, and the energy is mapped on E = −Σ J e·e over pairs of unit vectors, so a positive J favours parallel spins.", "The response is on a k-mesh of 12 points, with 592 empty bands and a smearing of 0.05 eV.", "The Curie–Weiss temperature is much rougher than an ordering temperature, and can have the wrong sign where couplings compete.", "With the same couplings, quantum spins S would have mean-field and Curie–Weiss temperatures (S + 1)/S times as large as these classical ones.", "The model leaves out the spins' dipolar energy, which matters where they order at a few kelvin.", "With a U the couplings and magnons may still be too strong. Classical spins order too low, which can hide that in the temperature.", "An element's sites are numbered as they come in the structure.", "The remaining notes are on the crystal's structure and ground state.", "r²SCAN puts Eu's filled 4f levels too high, which narrows the gap of a compound of divalent Eu or closes it, and its volume can be 5% too small. It also binds trivalent Eu too weakly, by about 0.6 eV for each Eu atom beyond its usual error, in our test against measurement.", "Beside the open 4f shell of trivalent Ce, Eu or Yb, the gap in r²SCAN usually opens at the 4f levels, and was 4 to 8 times too narrow in our tests on five oxides.", "r²SCAN can choose the wrong magnetic order, or give one to a crystal that really has none."], "caution": "Some of these results are doubtful; see the notes after them.", "structure": {"cell": {"a": 6.902, "b": 11.407, "c": 11.489, "alpha": 87.64, "beta": 89.81, "gamma": 80.11}, "sites": [["K", "1a", 0, 0, 0], ["K", "2i", 0.2285, 0.3855, 0.9817], ["K", "2i", 0.3265, 0.1939, 0.2217], ["K", "2i", 0.3314, 0.1515, 0.7864], ["K", "2i", 0.485, 0.6702, 0.4883], ["Eu", "1f", 0.5, 0, 0.5], ["Eu", "2i", 0.0144, 0.5138, 0.6648], ["Si", "2i", 0.0507, 0.2316, 0.5113], ["Si", "2i", 0.1559, 0.9112, 0.3026], ["Si", "2i", 0.1644, 0.8623, 0.6907], ["Si", "2i", 0.1905, 0.6962, 0.1608], ["Si", "2i", 0.2197, 0.6653, 0.8832], ["Si", "2i", 0.4825, 0.4852, 0.2589], ["O", "2i", 0.0007, 0.6502, 0.2104], ["O", "2i", 0.011, 0.7912, 0.6255], ["O", "2i", 0.0255, 0.3742, 0.5174], ["O", "2i", 0.0455, 0.9933, 0.7254], ["O", "2i", 0.0459, 0.6014, 0.8434], ["O", "2i", 0.1172, 0.8173, 0.4069], ["O", "2i", 0.1895, 0.8375, 0.1822], ["O", "2i", 0.2144, 0.6848, 0.0214], ["O", "2i", 0.2189, 0.7958, 0.8186], ["O", "2i", 0.266, 0.1624, 0.5429], ["O", "2i", 0.311, 0.422, 0.3124], ["O", "2i", 0.3413, 0.5144, 0.6512], ["O", "2i", 0.3414, 0.9705, 0.3286], ["O", "2i", 0.3579, 0.8712, 0.6195], ["O", "2i", 0.3987, 0.6259, 0.2182], ["O", "2i", 0.437, 0.5827, 0.8618], ["F", "2i", 0.2448, 0.1586, 0.0044]], "relaxed_in": "r²SCAN", "starting_structure": "a measured one from the Crystallography Open Database"}, "values": {"curie_temperature_K": null}, "ground_state": {"method": "r²SCAN", "program": "dft", "energy_above_hull_meV_per_atom": 0, "magnetic_order": "ferrimagnetic", "kind_of_order_is_decided_in_this_method": false}, "notes_on_the_results": {"notes": ["None of the figures below is given as a value, since its Eu has the moment of the trivalent ion, whose real orbital moment cancels its spin, so that the real crystal may lack the model's spins on Eu.", "In this calculation it is an insulator. Its spins are Eu1 6.00 and Eu2 6.00 μB, with what they induce around them. Its k-mesh is coarser than usual, since the response on the usual one is too large for what a run is given here, so the couplings are less well converged.", "The chief couplings in meV, each with the first atom's number of such neighbours and how their spins lie: Eu2–Eu2 +0.01 (1 at 3.82 Å, opposed), −0.02 (2 at 6.90 Å, parallel).", "All of one atom's couplings add up to: Eu1 +0.01, Eu2 −0.04 meV. In such a sum each counts as positive where it favours this order. The model fades them out between 7 and 14 Å, and each sum is of the faded ones, though the chief couplings are given whole. Pairs that the crystal's symmetry relates have different couplings in this order, which no Heisenberg model on a rigid lattice would give. The couplings are therefore averaged, and then add up to: Eu1 0.00, Eu2 −0.05 meV.", "Cooled in UppASD, the model ends in a spiral or canted state, 0.03 meV per spin below this order. In that state the Eu2–Eu2 pairs at 3.82 Å that are opposed in this order have a mean cosine of +0.99, and the Eu2–Eu2 pairs at 6.90 Å that are parallel in this order have a mean cosine of −1.00. That is for the averaged couplings. With those that were calculated, a small turn lowers this order's energy markedly, so a canted state or another order may lie lower.", "In a classical Monte Carlo (UppASD) the cooled state orders at 0.03 K, against 0.18 K in mean field. That state isn't the collinear order that was calculated. Couplings from small turns may not hold so far from the calculated order, so they suggest only that turning some spins would lower it. In two directions or three the order has next to no stiffness against a slow twist, since its couplings are weak there, or cancel. The Monte Carlo's figure then rests on what little holds the order together, and on the shape of the sample that was simulated, so it isn't given as a value. Whether and where the real crystal orders would also depend on quantum fluctuations and on the anisotropy, which is left out. The Curie–Weiss temperature is −0.06 K for these classical spins. In a ferrimagnet the Curie–Weiss temperature describes only the susceptibility far above the transition, and says little about the transition itself.", "In our tests this response put near neighbours' couplings up to about 4 meV too far in favour of the order that it started from. With couplings as weak as these, that can decide whether the order is stable, and raise its temperature and its magnons' energies and speeds.", "The remaining notes are on the crystal's structure and ground state.", "Its Eu has a moment of about 6 μB, which marks it as trivalent, or nearly so. The real trivalent ion has no moment in its ground state, since its orbital moment, which is left out here, cancels its spin. r²SCAN also puts its one empty majority-spin 4f level at or just above the Fermi level, which closes any real gap or makes it far too narrow.", "The magnetic order is undecided, since the lowest states are too close to rank with confidence."]}, "run_times": {"this_property": ["r²SCAN+U single point (58 atoms, 20 k-points, spin-polarised, light settings): 1.7 min on 16 vCPUs (Intel Xeon).", "r²SCAN+U single point with exchange couplings, out of memory (58 atoms, 30 k-points, spin-polarised): 70 s on 16 vCPUs (Intel Xeon).", "r²SCAN+U single point with exchange couplings (58 atoms, 12 k-points, spin-polarised): 29 min on 32 vCPUs (Intel Xeon).", "UppASD, classical Heisenberg Monte Carlo temperature scan with the model's ground state (3 spins and 23 couplings per cell, supercells of some thousands of spins): 47 s on 16 vCPUs (AMD EPYC).", "Together these used 16 vCPU-hours."]}}